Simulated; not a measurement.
{"formula": "Zr3GaO", "space_group": "Cmcm", "property": "orbital make-up of the electronic states", "method": {"name": "r²SCAN, with Löwdin's projections of the states", "program": "our DFT code", "known_error": "In our tests on 61 crystals, our DFT code and VASP agreed within 0.05 eV on a centre and 1 point on a share nine times in ten, but another choice of orbitals often changes a share by 10 to 60% of itself, and typically moves a centre by 0.1 eV, or by 0.3 for an early metal's d and 0.7 for a metal's p."}, "notes": ["Our DFT code projects the states on free atoms' orbitals, made orthogonal by Löwdin's method, and our own script averages over energy, so counts and shares are approximate.", "A shell's centre is the mean energy of the middle 80% of its filled states, over all its element's atoms, and its marks are the means around their 10% and 90% points. Its count includes its share of the bonds, so a formally empty shell has one too.", "What a shell has below the lowest energy that is counted, as in the 2s bands of N, O and F, is left out, so its count can be short.", "Energies are from the Fermi level, and states are counted down to −12 eV, or −17 for Ga 4s. A shell may have gaps between its marks, so its centre is a mean and needn't be a level. Weight in a distant band can pull a mark far out, and the centre too.", "Densities of states are of both spins, and are converged to about 5%, except beside narrow peaks and in dips. Those at the Fermi level are averaged over about 0.1 eV, so beside a steep edge they take in its tail.", "The rest of the states lies in shells that aren't named, such as most elements' outer s, or in no orbital, as between the atoms. Most metals' empty p shells aren't projected on, so their neighbours' counts and shares take in part of that weight."], "values": {"filled_shells": {"Zr 4d": {"electrons_per_atom": 2.9, "centre_eV": -1.99, "lower_mark_eV": -6.6, "upper_mark_eV": -0.4}, "Ga 4s": {"electrons_per_atom": 1.1, "centre_eV": -6.73, "lower_mark_eV": -7.9, "upper_mark_eV": -4.6}, "Ga 4p": {"electrons_per_atom": 2.5, "centre_eV": -2.24, "lower_mark_eV": -3.9, "upper_mark_eV": -0.8}, "O 2p": {"electrons_per_atom": 4.8, "centre_eV": -7.07, "lower_mark_eV": -7.7, "upper_mark_eV": -6.0}}, "states_at_the_fermi_level_per_eV_per_atom": 0.47, "mean_states_per_eV_per_atom_in_ranges_from_the_fermi_level": {"−1.5 to 0 eV": 0.67, "−0.3 to 0 eV": 0.54, "0 to 0.3 eV": 0.43, "0 to 1.5 eV": 0.51}, "shares_at_the_fermi_level_percent": {"Zr 4d": 85, "Ga 4p": 7, "O 2p": 2, "Ga 4s": 1, "the rest": 5}, "states_at_the_fermi_level_per_eV_per_atom_of_its_element": {"Zr 4d": 0.67, "Ga 4s": 0.014, "Ga 4p": 0.17, "O 2p": 0.043}}, "structure": {"cell": {"a": 3.482, "b": 11.176, "c": 8.711}, "sites": [["Zr", "4c", 0, 0.0546, 0.25], ["Zr", "8f", 0, 0.368, 0.0502], ["Ga", "4c", 0, 0.7471, 0.25], ["O", "4a", 0, 0, 0]], "relaxed_in": "r²SCAN", "starting_structure": "a calculated one from the Alexandria database"}, "ground_state": {"method": "r²SCAN", "program": "our DFT code", "energy_above_hull_meV_per_atom": 0, "magnetic_order": "none"}, "notes_on_the_results": {"notes": ["Within 1.5 eV of the Fermi level the density of states, per eV and atom and averaged over about 0.1 eV, is highest (0.79) at −0.55 eV. Within 1.5 eV of the Fermi level it is lowest (0.37) at +1.20 eV."]}, "run_times": {"this_property": ["Our DFT code, r²SCAN single point with density of states (10 atoms, 484 k-points, 3,200-point k-mesh for the density of states): 26 s on 16 vCPUs (AMD EPYC)."]}}